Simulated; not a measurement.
{"material": "In₀.₁₂₅Ga₀.₈₇₅N/In₀.₁₂₅Al₀.₈₇₅N on GaN(0001)", "family": "junctions of wurtzite nitrides and oxides", "design": {"substrate": "GaN", "face": "0001", "first": "In0.125Ga0.875N", "second": "In0.125Al0.875N"}, "junction": "In₀.₁₂₅Ga₀.₈₇₅N/In₀.₁₂₅Al₀.₈₇₅N on GaN(0001)", "substrate": "GaN", "face": "0001", "method": "VASP. Each layer is strained to the substrate's lattice and relaxed in r²SCAN+rVV10. Its band edges are HSE06's, plus the shift that spin–orbit coupling gives the valence edge in r²SCAN. A superlattice of the two, relaxed in r²SCAN, lines them up. An alloy's conduction edge is the centre of its lowest unfolded valley.", "check_against_measurements": {"summary": "Against ten measured wurtzite junctions, all with GaN or ZnO as one side, changes in the barrier for holes were worse than predicting none. That comes from ScAlN on GaN, which missed a second-hand value (Jin et al., 2020, as quoted by Lonergan et al., 2026) by 0.79 eV. Our DFT code gives the same barrier within 0.01, and the cause is unchecked. Scandium was left out of these rules after that was seen. The other nine missed by 0.07 on average, where their measured barriers average only 0.11 and none is over 0.25, so they miss the bar too. Of four barriers for electrons, two came out at about half the measured value, and one at over twice it. Larger barriers are unchecked, and the gaps weren't scored.", "properties": {"barrier for electrons": {"bar": "missed, with only four measured junctions against the six needed, which were 0.18 eV off on barriers that average 0.33", "least_change_taken_as_resolved": "0.35 eV"}, "barrier for holes": {"bar": "missed, with an error in a change of 0.25 eV, or 0.09 without one junction with scandium, where predicting no change has 0.17 and the bar is half of that", "least_change_taken_as_resolved": "0.35 eV"}}, "failed": {"barrier for holes, counting one junction with scandium, which was then left out of the family": "an error in a change of 0.25 eV, against a bar of 0.09 and 0.17 for predicting no change"}}, "limits": "The atoms are at rest and the interfaces abrupt. Each layer is taken as coherent and uniform, whether or not it could be grown so. This method's gaps are mostly too small, by up to about 0.3 eV in cubic III–V compounds, 0.5 in cubic II–VI ones and 0.9 in ZnO, so it can close a narrow gap that is really open. On this polar face the layers' polarisation gives them fields. The barriers are the steps at the interfaces, without those. An alloy's small cell can split its top valence bands without any strain, which lifts its valence edge. The small cell also mixes the valleys, so the conduction edge can lie 0.3 eV above the cell's lowest level, and is then uncertain by about 0.1. The line-up is the mean over two cuts of the alloy's cell, of which the first is shown.", "definition": "A barrier is the step in energy that a carrier meets in passing from the first layer into the second, as the mean of the superlattice's two interfaces. For electrons it is the second layer's conduction edge less the first's, and for holes the first layer's valence edge less the second's.", "barriers_eV": {"HSE06": {"electrons": 0.987, "holes": 0.622}, "HSE06 with spin–orbit coupling": {"electrons": 0.987, "holes": 0.605}}, "alignment_as_calculated": "of type I, with both carriers in the first layer", "fields_along_0001_in_the_superlattices_layers_MV_per_cm": [-4.3, 5.5], "first_layer": {"material": "In0.125Ga0.875N", "cell": "one special quasirandom structure of 32 atoms", "unstrained_a_by_Vegards_law_A": 3.227, "mean_strain_in_plane_percent": -1.39, "strain_along_growth_axis_percent": 0.8, "mean_tensile_stress_in_plane_GPa": -6.1, "mean_bond_lengths_A": {"Ga–N": 1.944, "In–N": 2.089}, "band_gap_eV": {"HSE06": 2.729, "HSE06 with spin–orbit coupling": 2.746}, "HSE06_valleys_above_conduction_edge_eV": {"Γ": [0.0], "U": [2.35, 2.32, 2.35], "K": [3.23], "M": [3.54, 3.53, 3.54]}, "r2SCAN_splitting_of_top_two_valence_bands_by_strain_and_the_cells_low_symmetry_eV": 0.017, "structure_before_relaxing": {"cell_A": [[6.364, 0.0, 0.0], [-3.182, 5.511, 0.0], [0.0, 0.0, 10.585]], "symbols": ["In", "N", "Ga", "N", "Ga", "N", "Ga", "N", "Ga", "N", "In", "N", "Ga", "N", "Ga", "N", "Ga", "N", "Ga", "N", "Ga", "N", "Ga", "N", "Ga", "N", "Ga", "N", "Ga", "N", "Ga", "N"], "positions_A": [[0.0, 1.837, 1.323], [0.0, 1.837, 3.308], [1.591, 0.919, 3.969], [1.591, 0.919, 0.662], [0.0, 1.837, 6.616], [0.0, 1.837, 8.6], [1.591, 0.919, 9.262], [1.591, 0.919, 5.954], [-1.591, 4.593, 1.323], [-1.591, 4.593, 3.308], [0.0, 3.674, 3.969], [0.0, 3.674, 0.662], [-1.591, 4.593, 6.616], [-1.591, 4.593, 8.6], [0.0, 3.674, 9.262], [0.0, 3.674, 5.954], [3.182, 1.837, 1.323], [3.182, 1.837, 3.308], [4.773, 0.919, 3.969], [4.773, 0.919, 0.662], [3.182, 1.837, 6.616], [3.182, 1.837, 8.6], [4.773, 0.919, 9.262], [4.773, 0.919, 5.954], [1.591, 4.593, 1.323], [1.591, 4.593, 3.308], [3.182, 3.674, 3.969], [3.182, 3.674, 0.662], [1.591, 4.593, 6.616], [1.591, 4.593, 8.6], [3.182, 3.674, 9.262], [3.182, 3.674, 5.954]]}, "structure_after_relaxing": {"cell_A": [[6.364, 0.0, 0.0], [-3.182, 5.511, 0.0], [0.0, 0.0, 10.58]], "symbols": ["In", "N", "Ga", "N", "Ga", "N", "Ga", "N", "Ga", "N", "In", "N", "Ga", "N", "Ga", "N", "Ga", "N", "Ga", "N", "Ga", "N", "Ga", "N", "Ga", "N", "Ga", "N", "Ga", "N", "Ga", "N"], "positions_A": [[-0.0, 1.828, 1.326], [-0.0, 1.738, 3.425], [1.599, 0.904, 4.005], [1.693, 0.876, 0.579], [0.0, 1.809, 6.657], [0.0, 1.827, 8.619], [1.611, 0.916, 9.232], [1.597, 0.903, 5.971], [-1.595, 4.608, 1.275], [-1.681, 4.654, 3.225], [0.0, 3.714, 4.041], [0.0, 3.783, 0.592], [-1.615, 4.591, 6.662], [-1.61, 4.591, 8.602], [-0.0, 3.689, 9.224], [-0.0, 3.672, 6.148], [3.182, 1.829, 1.317], [3.182, 1.833, 3.306], [4.765, 0.904, 4.005], [4.671, 0.876, 0.579], [3.182, 1.84, 6.606], [3.182, 1.848, 8.557], [4.753, 0.916, 9.232], [4.767, 0.903, 5.971], [1.595, 4.608, 1.275], [1.681, 4.654, 3.225], [3.182, 3.686, 3.942], [3.182, 3.664, 0.644], [1.615, 4.591, 6.662], [1.61, 4.591, 8.602], [3.182, 3.664, 9.265], [3.182, 3.675, 5.924]]}}, "second_layer": {"material": "In0.125Al0.875N", "cell": "one special quasirandom structure of 32 atoms", "unstrained_a_by_Vegards_law_A": 3.157, "mean_strain_in_plane_percent": 0.79, "strain_along_growth_axis_percent": -0.35, "mean_tensile_stress_in_plane_GPa": 3.5, "mean_bond_lengths_A": {"Al–N": 1.909, "In–N": 2.1}, "band_gap_eV": {"HSE06": 4.338, "HSE06 with spin–orbit coupling": 4.338}, "HSE06_valleys_above_conduction_edge_eV": {"Γ": [0.0], "U": [1.48, 1.49, 1.48], "K": [1.84], "M": [2.26, 2.24, 2.26]}, "r2SCAN_splitting_of_top_two_valence_bands_by_strain_and_the_cells_low_symmetry_eV": 0.122, "structure_before_relaxing": {"cell_A": [[6.364, 0.0, 0.0], [-3.182, 5.511, 0.0], [0.0, 0.0, 10.078]], "symbols": ["In", "N", "Al", "N", "Al", "N", "Al", "N", "Al", "N", "In", "N", "Al", "N", "Al", "N", "Al", "N", "Al", "N", "Al", "N", "Al", "N", "Al", "N", "Al", "N", "Al", "N", "Al", "N"], "positions_A": [[0.0, 1.837, 1.26], [0.0, 1.837, 3.149], [1.591, 0.919, 3.779], [1.591, 0.919, 0.63], [0.0, 1.837, 6.299], [0.0, 1.837, 8.189], [1.591, 0.919, 8.818], [1.591, 0.919, 5.669], [-1.591, 4.593, 1.26], [-1.591, 4.593, 3.149], [0.0, 3.674, 3.779], [0.0, 3.674, 0.63], [-1.591, 4.593, 6.299], [-1.591, 4.593, 8.189], [0.0, 3.674, 8.818], [0.0, 3.674, 5.669], [3.182, 1.837, 1.26], [3.182, 1.837, 3.149], [4.773, 0.919, 3.779], [4.773, 0.919, 0.63], [3.182, 1.837, 6.299], [3.182, 1.837, 8.189], [4.773, 0.919, 8.818], [4.773, 0.919, 5.669], [1.591, 4.593, 1.26], [1.591, 4.593, 3.149], [3.182, 3.674, 3.779], [3.182, 3.674, 0.63], [1.591, 4.593, 6.299], [1.591, 4.593, 8.189], [3.182, 3.674, 8.818], [3.182, 3.674, 5.669]]}, "structure_after_relaxing": {"cell_A": [[6.364, 0.0, 0.0], [-3.182, 5.511, 0.0], [0.0, 0.0, 10.091]], "symbols": ["In", "N", "Al", "N", "Al", "N", "Al", "N", "Al", "N", "In", "N", "Al", "N", "Al", "N", "Al", "N", "Al", "N", "Al", "N", "Al", "N", "Al", "N", "Al", "N", "Al", "N", "Al", "N"], "positions_A": [[-0.0, 1.823, 1.212], [-0.0, 1.698, 3.331], [1.598, 0.904, 3.81], [1.73, 0.857, 0.556], [-0.0, 1.807, 6.335], [-0.0, 1.82, 8.252], [1.617, 0.911, 8.773], [1.601, 0.899, 5.729], [-1.598, 4.612, 1.183], [-1.717, 4.679, 3.086], [0.0, 3.72, 3.814], [0.0, 3.822, 0.577], [-1.614, 4.589, 6.344], [-1.616, 4.591, 8.229], [0.0, 3.694, 8.759], [-0.0, 3.671, 5.941], [3.182, 1.826, 1.23], [3.182, 1.835, 3.18], [4.766, 0.904, 3.81], [4.634, 0.857, 0.556], [3.182, 1.84, 6.282], [3.182, 1.85, 8.177], [4.747, 0.911, 8.773], [4.763, 0.899, 5.729], [1.598, 4.612, 1.183], [1.717, 4.679, 3.086], [3.182, 3.693, 3.738], [3.182, 3.661, 0.63], [1.614, 4.589, 6.344], [1.616, 4.591, 8.229], [3.182, 3.663, 8.812], [3.182, 3.676, 5.674]]}}, "superlattice_before_relaxing": {"cell_A": [[6.364, 0.0, 0.0], [-3.182, 5.511, 0.0], [0.0, 0.0, 31.006]], "symbols": ["In", "N", "Ga", "N", "Ga", "N", "Ga", "N", "Ga", "N", "In", "N", "Ga", "N", "Ga", "N", "Ga", "N", "Ga", "N", "Ga", "N", "Ga", "N", "Ga", "N", "Ga", "N", "Ga", "N", "Ga", "N", "In", "N", "Ga", "N", "Ga", "N", "In", "N", "Ga", "N", "Ga", "N", "Ga", "N", "Ga", "N", "In", "N", "Al", "N", "Al", "N", "Al", "N", "Al", "N", "In", "N", "Al", "N", "Al", "N", "Al", "N", "Al", "N", "Al", "N", "Al", "N", "Al", "N", "Al", "N", "Al", "N", "Al", "N", "In", "N", "Al", "N", "Al", "N", "In", "N", "Al", "N", "Al", "N", "Al", "N", "Al", "N"], "positions_A": [[0.0, 1.828, 1.326], [0.0, 1.738, 3.425], [1.599, 0.904, 4.005], [1.693, 0.876, 0.579], [0.0, 1.809, 6.657], [0.0, 1.827, 8.619], [1.611, 0.916, 9.232], [1.597, 0.903, 5.971], [-1.595, 4.608, 1.275], [-1.681, 4.654, 3.225], [0.0, 3.714, 4.041], [0.0, 3.783, 0.592], [-1.615, 4.591, 6.662], [-1.61, 4.591, 8.602], [-0.0, 3.689, 9.224], [0.0, 3.672, 6.148], [3.182, 1.829, 1.317], [3.182, 1.833, 3.306], [4.765, 0.904, 4.005], [4.671, 0.876, 0.579], [3.182, 1.84, 6.606], [3.182, 1.848, 8.557], [4.753, 0.916, 9.232], [4.767, 0.903, 5.971], [1.595, 4.608, 1.275], [1.681, 4.654, 3.225], [3.182, 3.686, 3.942], [3.182, 3.664, 0.644], [1.615, 4.591, 6.662], [1.61, 4.591, 8.602], [3.182, 3.664, 9.265], [3.182, 3.675, 5.924], [0.0, 1.828, 11.906], [0.0, 1.738, 14.004], [1.599, 0.904, 14.584], [1.693, 0.876, 11.159], [-1.595, 4.608, 11.855], [-1.681, 4.654, 13.805], [0.0, 3.714, 14.621], [0.0, 3.783, 11.172], [3.182, 1.829, 11.897], [3.182, 1.833, 13.885], [4.765, 0.904, 14.584], [4.671, 0.876, 11.159], [1.595, 4.608, 11.855], [1.681, 4.654, 13.805], [3.182, 3.686, 14.522], [3.182, 3.664, 11.223], [-0.0, 1.823, 17.082], [-0.0, 1.698, 19.201], [1.598, 0.904, 19.679], [1.73, 0.857, 16.425], [-0.0, 1.807, 22.205], [-0.0, 1.82, 24.122], [1.617, 0.911, 24.642], [1.601, 0.899, 21.598], [-1.598, 4.612, 17.053], [-1.717, 4.679, 18.955], [-0.0, 3.72, 19.683], [-0.0, 3.822, 16.447], [-1.614, 4.589, 22.214], [-1.616, 4.591, 24.098], [-0.0, 3.694, 24.629], [-0.0, 3.671, 21.811], [3.182, 1.826, 17.099], [3.182, 1.835, 19.05], [4.766, 0.904, 19.679], [4.634, 0.857, 16.425], [3.182, 1.84, 22.151], [3.182, 1.85, 24.047], [4.747, 0.911, 24.642], [4.763, 0.899, 21.598], [1.598, 4.612, 17.053], [1.717, 4.679, 18.955], [3.182, 3.693, 19.608], [3.182, 3.661, 16.5], [1.614, 4.589, 22.214], [1.616, 4.591, 24.098], [3.182, 3.663, 24.681], [3.182, 3.676, 21.543], [-0.0, 1.823, 27.173], [-0.0, 1.698, 29.292], [1.598, 0.904, 29.771], [1.73, 0.857, 26.516], [-1.598, 4.612, 27.144], [-1.717, 4.679, 29.046], [-0.0, 3.72, 29.774], [-0.0, 3.822, 26.538], [3.182, 1.826, 27.19], [3.182, 1.835, 29.141], [4.766, 0.904, 29.771], [4.634, 0.857, 26.516], [1.598, 4.612, 27.144], [1.717, 4.679, 29.046], [3.182, 3.693, 29.699], [3.182, 3.661, 26.591]]}, "superlattice_after_relaxing": {"cell_A": [[6.364, 0.0, 0.0], [-3.182, 5.511, 0.0], [0.0, 0.0, 31.006]], "symbols": ["In", "N", "Ga", "N", "Ga", "N", "Ga", "N", "Ga", "N", "In", "N", "Ga", "N", "Ga", "N", "Ga", "N", "Ga", "N", "Ga", "N", "Ga", "N", "Ga", "N", "Ga", "N", "Ga", "N", "Ga", "N", "In", "N", "Ga", "N", "Ga", "N", "In", "N", "Ga", "N", "Ga", "N", "Ga", "N", "Ga", "N", "In", "N", "Al", "N", "Al", "N", "Al", "N", "Al", "N", "In", "N", "Al", "N", "Al", "N", "Al", "N", "Al", "N", "Al", "N", "Al", "N", "Al", "N", "Al", "N", "Al", "N", "Al", "N", "In", "N", "Al", "N", "Al", "N", "In", "N", "Al", "N", "Al", "N", "Al", "N", "Al", "N"], "positions_A": [[0.0, 1.751, 1.337], [-0.0, 1.728, 3.444], [1.6, 0.914, 4.024], [1.714, 0.841, 0.574], [-0.0, 1.817, 6.64], [-0.0, 1.828, 8.606], [1.607, 0.915, 9.207], [1.599, 0.908, 5.985], [-1.627, 4.604, 1.344], [-1.705, 4.665, 3.281], [-0.0, 3.713, 4.003], [-0.0, 3.764, 0.867], [-1.609, 4.59, 6.646], [-1.606, 4.591, 8.589], [-0.0, 3.685, 9.2], [-0.0, 3.673, 6.128], [3.182, 1.825, 1.31], [3.182, 1.838, 3.313], [4.764, 0.914, 4.024], [4.65, 0.841, 0.574], [3.182, 1.839, 6.613], [3.182, 1.844, 8.559], [4.757, 0.915, 9.207], [4.765, 0.908, 5.985], [1.627, 4.604, 1.344], [1.705, 4.664, 3.281], [3.182, 3.679, 3.98], [3.182, 3.662, 0.598], [1.608, 4.59, 6.646], [1.606, 4.591, 8.589], [3.182, 3.666, 9.227], [3.182, 3.67, 5.95], [-0.0, 1.827, 11.889], [0.0, 1.743, 14.01], [1.628, 0.898, 14.502], [1.687, 0.875, 11.137], [-1.6, 4.602, 11.805], [-1.69, 4.647, 13.753], [-0.0, 3.74, 14.566], [-0.0, 3.776, 11.151], [3.182, 1.835, 11.837], [3.182, 1.849, 13.812], [4.736, 0.898, 14.502], [4.677, 0.875, 11.137], [1.599, 4.602, 11.805], [1.69, 4.647, 13.753], [3.182, 3.683, 14.485], [3.182, 3.665, 11.182], [0.0, 1.771, 17.117], [0.0, 1.703, 19.226], [1.595, 0.917, 19.716], [1.742, 0.829, 16.444], [0.0, 1.818, 22.215], [0.0, 1.829, 24.112], [1.614, 0.918, 24.64], [1.604, 0.91, 21.612], [-1.617, 4.611, 17.136], [-1.736, 4.693, 19.008], [0.0, 3.728, 19.687], [0.0, 3.816, 16.688], [-1.61, 4.597, 22.222], [-1.615, 4.598, 24.089], [0.0, 3.701, 24.628], [0.0, 3.68, 21.806], [3.182, 1.822, 17.115], [3.182, 1.843, 19.058], [4.769, 0.917, 19.716], [4.622, 0.829, 16.444], [3.182, 1.845, 22.174], [3.182, 1.855, 24.049], [4.75, 0.918, 24.64], [4.761, 0.91, 21.612], [1.617, 4.611, 17.136], [1.737, 4.693, 19.008], [3.182, 3.696, 19.661], [3.182, 3.666, 16.498], [1.61, 4.597, 22.222], [1.615, 4.598, 24.089], [3.182, 3.672, 24.672], [3.182, 3.678, 21.566], [0.0, 1.833, 27.172], [-0.0, 1.703, 29.284], [1.62, 0.9, 29.707], [1.725, 0.862, 26.499], [-1.599, 4.614, 27.122], [-1.719, 4.672, 29.005], [-0.0, 3.738, 29.768], [0.0, 3.827, 26.516], [3.182, 1.836, 27.156], [3.182, 1.847, 29.074], [4.744, 0.9, 29.707], [4.639, 0.862, 26.499], [1.599, 4.614, 27.122], [1.718, 4.672, 29.005], [3.182, 3.69, 29.664], [3.182, 3.669, 26.559]]}, "run_times": ["r²SCAN+rVV10 relaxation of a strained layer in VASP, 2 runs (32 atoms): 1,568 to 1,691 s each on 16 vCPUs (AMD EPYC, Intel Xeon).", "r²SCAN and HSE06 levels of a strained layer in VASP, 2 runs (32 atoms): 1,230 to 4,458 s each on 16 vCPUs (AMD EPYC).", "r²SCAN levels of a strained layer, without and with spin–orbit coupling, in VASP, 2 runs (32 atoms): 554 to 1,042 s each on 16 vCPUs (AMD EPYC).", "r²SCAN relaxation of the superlattice in VASP, 2 runs (96 atoms): 2,382 to 3,400 s each on 60 vCPUs (AMD EPYC)."]}